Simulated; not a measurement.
{"formula": "InTa7O19", "space_group": "P-6c2", "property": "band gap under pressure", "method": {"name": "r²SCAN, from cells of slightly less and more volume with the shape and atoms relaxed, at 0 K", "program": "dft", "known_error": "In our tests of r²SCAN on nine mostly stiff crystals without moments, the gap's dE/d ln V was on average 1.0 eV from the measured one and its dE/dP 7 meV per GPa, though a soft crystal's error per GPa can be many times that."}, "notes": ["The slopes leave out spin–orbit coupling, which can change them.", "The remaining notes are on the crystal's structure and ground state.", "The gap in r²SCAN is typically 20 to 30% too narrow, by our tests."], "values": {"gap_slope_with_pressure_meV_per_GPa": 26.7, "gap_slope_with_log_volume_eV": -5.5, "least_direct_gap_slope_with_log_volume_eV": -5.5, "hydrostatic_bulk_modulus_GPa": 206}, "structure": {"cell": {"a": 6.19, "c": 20.011}, "sites": [["In", "2a", 0, 0, 0], ["Ta", "2c", "1/3", "2/3", 0], ["Ta", "12l", 0.0268, 0.3324, 0.1558], ["O", "4g", 0, 0, 0.1369], ["O", "4h", "1/3", "2/3", 0.1622], ["O", "6k", 0.0493, 0.301, 0.25], ["O", "12l", 0.0987, 0.3678, 0.0553], ["O", "12l", 0.4213, 0.0876, 0.6529]], "relaxed_in": "r²SCAN", "starting_structure": "a calculated one from the Materials Project"}, "ground_state": {"method": "r²SCAN", "program": "dft", "energy_above_hull_meV_per_atom": 32, "band_gap_eV": 2.66, "band_gap_with_spin_orbit_eV": 2.59, "magnetic_order": "none"}, "notes_on_the_results": {"notes": ["With 2% less and more volume (steps of 0.02 in ln V), and the shape and atoms relaxed, the pressure changes by +4.22 and −4.02 GPa, which is a bulk modulus of 206 GPa. Each 1% of volume changes a by 0.30% and c by 0.40%.", "The r²SCAN gap changes by +109 meV when squeezed and by −111 meV when stretched, so dE/d ln V is −5.50 eV and dE/dP is 26.7 meV per GPa.", "The gap stays direct, so the least direct gap has nearly the same slope."]}, "run_times": {"this_property": ["r²SCAN relaxation in a fixed cell, 7 runs (54 atoms, 72 k-points): from 24 s (3 steps) to 73 s (5 steps) on 16 vCPUs, summing to 6.4 min.", "r²SCAN single point with band energies, 3 runs (54 atoms, 32 k-points, bands at 20 k-points): 15 to 30 s each on 16 vCPUs, summing to 73 s.", "Together these used 2.0 vCPU-hours."]}}